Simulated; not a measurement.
{"formula": "Zr2SiAs3", "space_group": "P-4m2", "property": "relaxed structure and formation energy", "method": {"name": "r²SCAN", "program": "dft", "known_error": "On compounds other than oxides and halides in our tests, it missed measured formation enthalpies by 0.06 eV per atom and volumes by 1.6% on average. Its competing phases and elements may have used any of our builds. Put on one zero, their energies agreed within 0.13 meV per atom in nine of ten, but about one magnetic run in fifty ended in another state."}, "notes": ["A learned potential took the relaxation's first steps, and DFT finished it. No distortion of lower symmetry was looked for, except any that an order of spins or orbitals brings, so the crystal may be unstable against one.", "The hull is built from a list of measured and predicted phases of these elements, in the same method. Most of those were relaxed by a learned potential and then loosely by DFT, which in a few left the potential's cell as it was.", "In our tests the cohesive energies of 22 transition metals missed by 0.4 eV per atom on average, and a compound carries its elements' errors in proportion.", "The states at the Fermi level are averaged over about 0.1 eV.", "A label such as As1 counts that element's sites, in the structure's order.", "The formation energy is relative to ω-Zr (lower in r²SCAN than its usual form), diamond Si and black As (not its usual form).", "Our list of phases has no other structure of this formula, so none was compared."], "structure": {"cell": {"a": 3.668, "c": 8.272}, "sites": [["Zr", "2g", 0, 0.5, 0.2645], ["Si", "1a", 0, 0, 0], ["As", "1b", 0.5, 0.5, 0], ["As", "2g", 0, 0.5, 0.6146]], "relaxed_in": "r²SCAN", "before_relaxation": {"source": "a calculated one, made by putting other elements into a structure from the Materials Project or the Crystallography Open Database and relaxing it with the learned potential PET-OMat", "space_group": "P-4m2", "cell": {"a": 3.686, "c": 8.318}, "sites": [["Zr", "2g", 0, 0.5, 0.2633], ["Si", "1a", 0, 0, 0], ["As", "1b", 0.5, 0.5, 0], ["As", "2g", 0, 0.5, 0.6137]]}}, "values": {"formation_energy_eV_per_atom": -0.897, "energy_above_hull_meV_per_atom": 33, "cohesive_energy_eV_per_atom": 5.01, "band_gap_eV": 0.0, "states_at_fermi_level_per_eV_per_atom": 0.26, "unenhanced_sommerfeld_coefficient_mJ_per_K2_per_mol_of_atoms": 0.62, "density_g_per_cm3": 6.49, "volume_Å3_per_atom": 18.55, "magnetic_order": "none", "dimensions_of_bonding": 3, "is_polar": false, "nearest_neighbours_Å": {"Si–As": 2.59, "Zr–As": 2.78}, "neighbours": {"Zr": "7 As (4 at 2.78, 2 at 2.86 and 1 at 2.90 Å), 2 Si at 2.86 Å and 4 Zr at 3.67 Å", "Si": "4 As at 2.59 Å and 4 Zr at 2.86 Å", "As1": "4 Si at 2.59 Å and 4 Zr at 2.86 Å", "As2": "5 Zr (4 at 2.78 and 1 at 2.90 Å)"}, "shortest_distances_of_other_pairs_Å": {"Si–Si": 3.67}, "lowest_mixture_of_other_formulas": [{"formula": "ZrAs", "space_group": "P6_3/mmc", "share_of_atoms": 0.667, "formation_energy_eV_per_atom": -1.332, "structure_is_from": "the Materials Project"}, {"formula": "SiAs", "space_group": "Cmc2_1", "share_of_atoms": 0.333, "formation_energy_eV_per_atom": -0.124, "structure_is_by_analogy": true}], "energy_above_that_mixture_meV_per_atom": 33}, "notes_on_the_results": {"notes": ["Through its 7 As, Zr shares faces with 2 Zr, edges with 6 Zr and 2 Si, and corners with 8 Zr and 4 Si. Through its 4 As, Si shares edges with 4 Zr and 4 Si, and corners with 8 Zr and 4 Si (Si–As–Si 180°).", "The relaxed crystal is itself among the listed phases, one built by analogy with a form of Hf₂SiAs₃.", "No lower state came from starting with parallel spins."]}, "run_times": {"relaxation_and_ground_state": ["The learned potential PET-MAD, first guess at the structure, which DFT may not use (6 atoms): 13 s on 4 vCPUs (Intel Xeon).", "r²SCAN single point, 5 runs (6 atoms): from 5 s (72 k-points, spin-polarised) to 13 s (768 k-points) on 4 vCPUs, summing to 38 s.", "r²SCAN relaxation (6 atoms, 384 k-points, 5 steps): 10 s on 4 vCPUs (AMD EPYC 9R45).", "r²SCAN single point with band energies (6 atoms, 384 k-points, bands at 198 k-points): 11 s on 4 vCPUs (Intel Xeon 6975P-C).", "Together these used 4.8 vCPU-minutes."]}}